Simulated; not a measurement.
{"material": "monolayer SnS on Ni(111)", "family": "contacts to monolayer semiconductors", "design": {"channel": "SnS", "contact": "Ni", "face": null}, "system": "monolayer SnS on Ni(111)", "channel": "SnS", "contact": "Ni", "contact_structure": "fcc", "contact_face": "(111)", "method": "One unstrained sheet on a slab of the contact, relaxed in r²SCAN+rVV10 by our DFT code, with 0.1 eV of Gaussian smearing, from a structure that the learned potential PET-MAD had chosen and relaxed. The free sheet's HSE06 band edges, with spin–orbit shifts from r²SCAN in VASP, are placed by the electrostatic potential at the sheet's innermost atoms. The values are the cells' weighted mean.", "check_against_measurements": {"summary": "Against published spectra of 18 monolayers on clean conductors (such as those of Bruix et al.), hole barriers were 0.20 eV off (root mean square, and 0.64 at worst), and the change from one channel to another 0.13 eV off, while three monolayer transistors' electron barriers (Xing et al. and Liu et al.) were 0.16 to 0.63 eV under the calculated ones. The change from one contact to another is much less sure: in those spectra it was 0.23 eV off, no better than predicting no change (0.20), and in devices, mostly of thicker flakes that were calculated as one sheet, it was 0.34 eV off against 0.42, a gain that rests on one laboratory's series, with only 5 of 14 large calculated changes measured at half their size or more. One more measured contact gave no result, as its relaxation didn't settle. A later comparison, with one spectrum each of MoSSe, WSSe, PtTe₂, phosphorene, arsenene and PbI₂ (such as that of Sakano et al.), was worse: their hole barriers were 0.38 eV off (0.73 for phosphorene), and a change of channel 0.41 eV, against 0.73 for predicting none. Beyond those, only the dichalcogenides of Mo and W, PtSe₂, InSe and GaSe were compared. The other properties, the metallic compounds and most of the other contacts weren't.", "properties": {"electron barrier": {"bar": "missed, with an error of 0.23 eV in a change of contact in spectra, against 0.20 for predicting no change, though it met the bar in devices and, over all the spectra, for a change of channel", "least_change_taken_as_resolved": "0.45 eV"}, "hole barrier": {"bar": "missed, with an error of 0.23 eV in a change of contact in spectra, against 0.20 for predicting no change, though it met the bar in devices and, over all the spectra, for a change of channel", "least_change_taken_as_resolved": "0.45 eV"}}, "failed": {"a barrier's change between two contacts, against spectra": "an error in a change of 0.23 eV, against a bar of 0.40 and 0.20 for predicting no change, though it beat that against devices"}}, "limits": "This is an ideal, clean and static contact to an undoped sheet, unlike a metal that is evaporated straight onto one. The free sheet's edges are moved rigidly, which leaves out the contact's screening of the gap and the mixing of their states. Barriers read from transistors can be far lower. Only pure Fe, Co and Ni have spin, and no charge density wave is looked for, though a contact's free top layer can relax into one. The sheet can shift one thin slab's work function by up to about 0.3 eV.", "caution": "Some of these results are doubtful; see the notes after them.", "definitions": "The electron barrier is the sheet's conduction edge less the Fermi level, and the hole barrier the Fermi level less its valence edge. The spacing is between the two facing planes of atoms. The work of separation parts the two without letting either relax.", "free_sheet": {"structure": "puckered", "lattice_A": [3.959, 4.351], "ionisation_energy_eV": 5.134, "electron_affinity_eV": 2.996}, "values": {"electron_barrier_eV": 0.692, "hole_barrier_eV": 1.446, "work_function_of_slab_underside_eV": 4.997, "vacuum_level_change_on_adding_sheet_eV": -1.075, "rigid_work_of_separation_J_per_m2": 1.404, "spacing_between_outer_planes_A": 2.293}, "cells": [{"contact_thickness": "5 planes", "contact_strains": [0.0249, -0.0307], "area_A2": 51.68, "weight": 0.5, "values": {"electron_barrier_eV": 0.687, "hole_barrier_eV": 1.451, "work_function_of_slab_underside_eV": 4.993, "vacuum_level_change_on_adding_sheet_eV": -1.068, "rigid_work_of_separation_J_per_m2": 1.397, "spacing_between_outer_planes_A": 2.305}, "largest_force_eV_per_A": 0.034, "structure_from_learned_potential": {"cell_A": [[0.0, 4.351, 0.0], [-11.878, 0.0, 0.0], [0.0, 0.0, 27.211]], "symbols": ["Sn", "Sn", "S", "S", "Sn", "Sn", "S", "S", "Sn", "Sn", "S", "S", "Ni", "Ni", "Ni", "Ni", "Ni", "Ni", "Ni", "Ni", "Ni", "Ni", "Ni", "Ni", "Ni", "Ni", "Ni", "Ni", "Ni", "Ni", "Ni", "Ni", "Ni", "Ni", "Ni", "Ni", "Ni", "Ni", "Ni", "Ni", "Ni", "Ni", "Ni", "Ni", "Ni", "Ni", "Ni", "Ni", "Ni", "Ni", "Ni", "Ni", "Ni", "Ni", "Ni", "Ni", "Ni", "Ni", "Ni", "Ni", "Ni", "Ni"], "positions_A": [[-11.821, 3.302, 17.054], [-9.51, 5.525, 19.508], [-11.473, 3.741, 19.591], [-9.498, 5.68, 16.743], [-7.206, 3.315, 17.056], [-5.551, 5.477, 20.198], [-7.544, 3.743, 19.589], [-5.418, 5.875, 17.645], [-3.568, 3.407, 17.138], [-1.592, 5.462, 20.212], [-3.576, 3.743, 19.822], [-1.728, 5.868, 17.664], [-1.219, 2.112, 14.963], [-0.019, -0.012, 14.875], [-3.56, 2.108, 14.895], [-2.377, -0.05, 14.984], [-5.903, 2.11, 14.97], [-4.744, -0.051, 14.981], [-8.298, 2.135, 15.036], [-7.104, -0.014, 14.873], [-10.702, 2.134, 15.041], [-9.501, -0.057, 15.006], [0.0, 2.9, 12.962], [-10.69, 0.725, 12.962], [-2.376, 2.9, 12.962], [-1.188, 0.725, 12.962], [-4.751, 2.9, 12.962], [-3.563, 0.725, 12.962], [-7.127, 2.9, 12.962], [-5.939, 0.725, 12.962], [-9.502, 2.9, 12.962], [-8.315, 0.725, 12.962], [-10.69, 3.626, 10.963], [-9.502, 1.45, 10.963], [-1.188, 3.626, 10.963], [0.0, 1.45, 10.963], [-3.563, 3.626, 10.963], [-2.376, 1.45, 10.963], [-5.939, 3.626, 10.963], [-4.751, 1.45, 10.963], [-8.315, 3.626, 10.963], [-7.127, 1.45, 10.963], [-9.502, 0.0, 8.974], [-8.315, 2.175, 8.974], [0.0, 0.0, 8.974], [-10.69, 2.175, 8.974], [-2.376, 0.0, 8.974], [-1.188, 2.175, 8.974], [-4.751, 0.0, 8.974], [-3.563, 2.175, 8.974], [-7.127, 0.0, 8.974], [-5.939, 2.175, 8.974], [-8.315, 0.725, 7.0], [-7.127, 2.9, 7.0], [-10.69, 0.725, 7.0], [-9.502, 2.9, 7.0], [-1.188, 0.725, 7.0], [0.0, 2.9, 7.0], [-3.563, 0.725, 7.0], [-2.376, 2.9, 7.0], [-5.939, 0.725, 7.0], [-4.751, 2.9, 7.0]]}, "structure_after_dft": {"cell_A": [[0.0, 4.351, 0.0], [-11.878, 0.0, 0.0], [0.0, 0.0, 27.211]], "symbols": ["Sn", "Sn", "S", "S", "Sn", "Sn", "S", "S", "Sn", "Sn", "S", "S", "Ni", "Ni", "Ni", "Ni", "Ni", "Ni", "Ni", "Ni", "Ni", "Ni", "Ni", "Ni", "Ni", "Ni", "Ni", "Ni", "Ni", "Ni", "Ni", "Ni", "Ni", "Ni", "Ni", "Ni", "Ni", "Ni", "Ni", "Ni", "Ni", "Ni", "Ni", "Ni", "Ni", "Ni", "Ni", "Ni", "Ni", "Ni", "Ni", "Ni", "Ni", "Ni", "Ni", "Ni", "Ni", "Ni", "Ni", "Ni", "Ni", "Ni"], "positions_A": [[-11.501, 3.906, 17.084], [-9.507, 6.075, 19.971], [-11.474, 4.324, 19.68], [-9.506, 6.469, 17.303], [-7.514, 3.908, 17.084], [-5.54, 6.046, 19.982], [-7.539, 4.324, 19.684], [-5.55, 6.481, 17.357], [-3.57, 3.918, 16.998], [-1.597, 6.049, 19.982], [-3.567, 4.322, 19.628], [-1.588, 6.482, 17.356], [-1.199, 2.124, 14.862], [0.004, -0.041, 14.694], [-3.562, 2.122, 14.71], [-2.374, -0.044, 14.707], [-5.925, 2.123, 14.864], [-4.75, -0.044, 14.706], [-8.333, 2.121, 14.785], [-7.128, -0.043, 14.694], [-10.67, 2.123, 14.787], [-9.501, -0.043, 14.695], [0.0, 2.9, 12.753], [-10.69, 0.725, 12.753], [-2.376, 2.9, 12.753], [-1.188, 0.725, 12.753], [-4.751, 2.9, 12.753], [-3.563, 0.725, 12.753], [-7.127, 2.9, 12.753], [-5.939, 0.725, 12.753], [-9.502, 2.9, 12.753], [-8.315, 0.725, 12.753], [-10.69, 3.626, 10.743], [-9.502, 1.45, 10.743], [-1.188, 3.626, 10.743], [0.0, 1.45, 10.743], [-3.563, 3.626, 10.743], [-2.376, 1.45, 10.743], [-5.939, 3.626, 10.743], [-4.751, 1.45, 10.743], [-8.315, 3.626, 10.743], [-7.127, 1.45, 10.743], [-9.502, 0.0, 8.735], [-8.315, 2.175, 8.735], [0.0, 0.0, 8.735], [-10.69, 2.175, 8.735], [-2.376, 0.0, 8.735], [-1.188, 2.175, 8.735], [-4.751, 0.0, 8.735], [-3.563, 2.175, 8.735], [-7.127, 0.0, 8.735], [-5.939, 2.175, 8.735], [-8.315, 0.725, 6.75], [-7.127, 2.9, 6.75], [-10.69, 0.725, 6.75], [-9.502, 2.9, 6.75], [-1.188, 0.725, 6.75], [0.0, 2.9, 6.75], [-3.563, 0.725, 6.75], [-2.376, 2.9, 6.75], [-5.939, 0.725, 6.75], [-4.751, 2.9, 6.75]]}}, {"contact_thickness": "6 planes", "contact_strains": [0.0249, -0.0307], "area_A2": 51.68, "weight": 0.5, "values": {"electron_barrier_eV": 0.697, "hole_barrier_eV": 1.441, "work_function_of_slab_underside_eV": 5.0, "vacuum_level_change_on_adding_sheet_eV": -1.082, "rigid_work_of_separation_J_per_m2": 1.411, "spacing_between_outer_planes_A": 2.28}, "largest_force_eV_per_A": 0.035, "structure_from_learned_potential": {"cell_A": [[0.0, 4.351, 0.0], [-11.878, 0.0, 0.0], [0.0, 0.0, 29.287]], "symbols": ["Sn", "Sn", "S", "S", "Sn", "Sn", "S", "S", "Sn", "Sn", "S", "S", "Ni", "Ni", "Ni", "Ni", "Ni", "Ni", "Ni", "Ni", "Ni", "Ni", "Ni", "Ni", "Ni", "Ni", "Ni", "Ni", "Ni", "Ni", "Ni", "Ni", "Ni", "Ni", "Ni", "Ni", "Ni", "Ni", "Ni", "Ni", "Ni", "Ni", "Ni", "Ni", "Ni", "Ni", "Ni", "Ni", "Ni", "Ni", "Ni", "Ni", "Ni", "Ni", "Ni", "Ni", "Ni", "Ni", "Ni", "Ni", "Ni", "Ni", "Ni", "Ni", "Ni", "Ni", "Ni", "Ni", "Ni", "Ni", "Ni", "Ni"], "positions_A": [[-11.599, 3.262, 19.094], [-9.36, 5.388, 21.548], [-11.274, 3.582, 21.749], [-9.474, 5.633, 18.774], [-7.219, 3.245, 18.988], [-5.342, 5.369, 21.734], [-7.35, 3.576, 21.511], [-5.151, 5.609, 19.021], [-3.175, 3.256, 19.096], [-1.397, 5.288, 22.287], [-3.416, 3.577, 21.727], [-1.408, 5.695, 19.763], [-1.198, 2.121, 16.974], [-0.014, -0.035, 16.891], [-3.551, 2.126, 16.881], [-2.361, -0.039, 16.939], [-5.912, 2.125, 17.027], [-4.744, -0.016, 17.1], [-8.321, 2.114, 17.004], [-7.114, -0.016, 16.845], [-10.696, 2.104, 16.998], [-9.502, -0.075, 17.013], [0.0, 2.9, 14.962], [-10.69, 0.725, 14.962], [-2.376, 2.9, 14.962], [-1.188, 0.725, 14.962], [-4.751, 2.9, 14.962], [-3.563, 0.725, 14.962], [-7.127, 2.9, 14.962], [-5.939, 0.725, 14.962], [-9.502, 2.9, 14.962], [-8.315, 0.725, 14.962], [-10.69, 3.626, 12.962], [-9.502, 1.45, 12.962], [-1.188, 3.626, 12.962], [0.0, 1.45, 12.962], [-3.563, 3.626, 12.962], [-2.376, 1.45, 12.962], [-5.939, 3.626, 12.962], [-4.751, 1.45, 12.962], [-8.315, 3.626, 12.962], [-7.127, 1.45, 12.962], [-9.502, 0.0, 10.963], [-8.315, 2.175, 10.963], [0.0, 0.0, 10.963], [-10.69, 2.175, 10.963], [-2.376, 0.0, 10.963], [-1.188, 2.175, 10.963], [-4.751, 0.0, 10.963], [-3.563, 2.175, 10.963], [-7.127, 0.0, 10.963], [-5.939, 2.175, 10.963], [-8.315, 0.725, 8.975], [-7.127, 2.9, 8.975], [-10.69, 0.725, 8.975], [-9.502, 2.9, 8.975], [-1.188, 0.725, 8.975], [0.0, 2.9, 8.975], [-3.563, 0.725, 8.975], [-2.376, 2.9, 8.975], [-5.939, 0.725, 8.975], [-4.751, 2.9, 8.975], [-7.127, 1.45, 7.0], [-5.939, 3.626, 7.0], [-9.502, 1.45, 7.0], [-8.315, 3.626, 7.0], [0.0, 1.45, 7.0], [-10.69, 3.626, 7.0], [-2.376, 1.45, 7.0], [-1.188, 3.626, 7.0], [-4.751, 1.45, 7.0], [-3.563, 3.626, 7.0]]}, "structure_after_dft": {"cell_A": [[0.0, 4.351, 0.0], [-11.878, 0.0, 0.0], [0.0, 0.0, 29.287]], "symbols": ["Sn", "Sn", "S", "S", "Sn", "Sn", "S", "S", "Sn", "Sn", "S", "S", "Ni", "Ni", "Ni", "Ni", "Ni", "Ni", "Ni", "Ni", "Ni", "Ni", "Ni", "Ni", "Ni", "Ni", "Ni", "Ni", "Ni", "Ni", "Ni", "Ni", "Ni", "Ni", "Ni", "Ni", "Ni", "Ni", "Ni", "Ni", "Ni", "Ni", "Ni", "Ni", "Ni", "Ni", "Ni", "Ni", "Ni", "Ni", "Ni", "Ni", "Ni", "Ni", "Ni", "Ni", "Ni", "Ni", "Ni", "Ni", "Ni", "Ni", "Ni", "Ni", "Ni", "Ni", "Ni", "Ni", "Ni", "Ni", "Ni", "Ni"], "positions_A": [[-11.468, 3.868, 19.253], [-9.499, 6.025, 22.184], [-11.468, 4.28, 21.859], [-9.496, 6.426, 19.526], [-7.535, 3.864, 19.254], [-5.538, 5.992, 22.145], [-7.532, 4.28, 21.857], [-5.571, 6.446, 19.537], [-3.561, 3.808, 19.132], [-1.589, 5.995, 22.146], [-3.561, 4.278, 21.725], [-1.546, 6.444, 19.54], [-1.195, 2.121, 17.045], [0.003, -0.041, 16.878], [-3.562, 2.13, 16.878], [-2.372, -0.039, 16.896], [-5.928, 2.12, 17.05], [-4.752, -0.04, 16.897], [-8.329, 2.121, 16.96], [-7.127, -0.041, 16.878], [-10.672, 2.123, 16.96], [-9.501, -0.048, 16.886], [0.0, 2.9, 14.935], [-10.69, 0.725, 14.935], [-2.376, 2.9, 14.935], [-1.188, 0.725, 14.935], [-4.751, 2.9, 14.935], [-3.563, 0.725, 14.935], [-7.127, 2.9, 14.935], [-5.939, 0.725, 14.935], [-9.502, 2.9, 14.935], [-8.315, 0.725, 14.935], [-10.69, 3.626, 12.931], [-9.502, 1.45, 12.931], [-1.188, 3.626, 12.931], [0.0, 1.45, 12.931], [-3.563, 3.626, 12.931], [-2.376, 1.45, 12.931], [-5.939, 3.626, 12.931], [-4.751, 1.45, 12.931], [-8.315, 3.626, 12.931], [-7.127, 1.45, 12.931], [-9.502, 0.0, 10.921], [-8.315, 2.175, 10.921], [0.0, 0.0, 10.921], [-10.69, 2.175, 10.921], [-2.376, 0.0, 10.921], [-1.188, 2.175, 10.921], [-4.751, 0.0, 10.921], [-3.563, 2.175, 10.921], [-7.127, 0.0, 10.921], [-5.939, 2.175, 10.921], [-8.315, 0.725, 8.918], [-7.127, 2.9, 8.918], [-10.69, 0.725, 8.918], [-9.502, 2.9, 8.918], [-1.188, 0.725, 8.918], [0.0, 2.9, 8.918], [-3.563, 0.725, 8.918], [-2.376, 2.9, 8.918], [-5.939, 0.725, 8.918], [-4.751, 2.9, 8.918], [-7.127, 1.45, 6.934], [-5.939, 3.626, 6.934], [-9.502, 1.45, 6.934], [-8.315, 3.626, 6.934], [0.0, 1.45, 6.934], [-10.69, 3.626, 6.934], [-2.376, 1.45, 6.934], [-1.188, 3.626, 6.934], [-4.751, 1.45, 6.934], [-3.563, 3.626, 6.934]]}}], "notes_on_the_results": {"notes": ["the sheet is chemically bound, by over 1 J/m², so mixed states may lie in its gap, and the barriers only say where the free sheet's edges would lie"]}, "run_times": ["starting structure from the learned potential PET-MAD, 2 runs (62 to 72 atoms): 49 to 52 s each on 16 vCPUs (AMD EPYC).", "r²SCAN+rVV10 relaxation in our DFT code, 2 runs (62 to 72 atoms): 2,587 to 2,882 s each on 60 vCPUs (AMD EPYC).", "r²SCAN+rVV10 single point in our DFT code, 2 runs (62 to 72 atoms): 1,012 to 1,500 s each on 60 vCPUs (AMD EPYC).", "r²SCAN+rVV10 single points on the whole and its two parts in our DFT code, 2 runs (62 to 72 atoms): 559 to 2,430 s each on 60 vCPUs (AMD EPYC, Intel Xeon)."]}